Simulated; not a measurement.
{"formula": "Dy2Cu(SO4)2(TeO3)2", "space_group": "P-1", "property": "infrared spectrum", "method": {"name": "r²SCAN, from the harmonic vibrations at Γ and the Born charges, with those charges from Berry phases, and with the electronic permittivity in HSE06", "program": "our DFT code", "known_error": "In our tests of r²SCAN on 200 measured infrared and Raman lines of 41 crystals, half of the frequencies were within 1.6% and nine in ten within 7%, soft ones worst, but no intensity was compared with a measurement; none of those tests used our PAW files with 4f in the core or was on a magnet."}, "notes": ["In our tests HSE06's electronic permittivity was 5% below the measured one in MnO, and 7 to 25% below PBEsol+U's in four oxides.", "By symmetry, the optical modes are 30Ag, seen in Raman spectra alone; and 30Au, seen in infrared spectra alone.", "Only a few kinds of bond are examined in naming a mode's motion, so it may also stretch others.", "The lines are at their harmonic, transverse frequencies. Stability away from Γ wasn't calculated. Intensities are areas, averaged over directions and for a mole of the formula as it's written. A relative one has the largest as 100, and is null where symmetry forbids the line. Only the main shares of the kinetic energy are given.", "The values leave out spin–orbit coupling.", "The remaining notes are on the crystal's structure and ground state.", "Dy is calculated as trivalent, with its 4f electrons held in the core, so their moment and levels are left out. Its PAW file is pslibrary's, regenerated with an added f projector that was set by agreement with VASP.", "The ground state's values with spin–orbit coupling are our DFT code's without it, plus the changes that VASP finds in r²SCAN, since our DFT code can't add it with our PAW files that hold 4f electrons in the core.", "r²SCAN can choose the wrong magnetic order, or give one to a crystal that really has none."], "caution": "Some of these results are doubtful; see the notes after them.", "structure": {"cell": {"a": 5.159, "b": 7.832, "c": 8.118, "alpha": 62.38, "beta": 74.08, "gamma": 85.28}, "sites": [["Dy", "2i", 0.066, 0.2501, 0.5209], ["Cu", "1a", 0, 0, 0], ["Te", "2i", 0.4926, 0.7273, 0.1531], ["S", "2i", 0.257, 0.7459, 0.7504], ["O", "2i", 0.1413, 0.743, 0.9371], ["O", "2i", 0.1485, 0.5837, 0.7385], ["O", "2i", 0.1763, 0.921, 0.5934], ["O", "2i", 0.2524, 0.9275, 0.1569], ["O", "2i", 0.2536, 0.5591, 0.3888], ["O", "2i", 0.2708, 0.1866, 0.7562], ["O", "2i", 0.4469, 0.2599, 0.287]], "relaxed_in": "r²SCAN", "starting_structure": "a measured one from the Crystallography Open Database"}, "values": {"infrared_active_lines": 30, "strongest_line_cm-1": 1188, "its_intensity_km_per_mol": 2362, "total_intensity_km_per_mol": 14537, "highest_polar_longitudinal_frequency_cm-1": 1252, "lines": [{"frequency_cm-1": 75, "symmetry": "Ag", "relative_intensity": null, "raman_active": true, "kinetic_energy": "O 48%, Dy 34%"}, {"frequency_cm-1": 92, "symmetry": "Ag", "relative_intensity": null, "raman_active": true, "kinetic_energy": "Dy 50%, Te 33%"}, {"frequency_cm-1": 94, "symmetry": "Au", "relative_intensity": 1, "raman_active": false, "kinetic_energy": "Dy 26%, O 25%, Te 24%"}, {"frequency_cm-1": 100, "symmetry": "Au", "relative_intensity": 0, "raman_active": false, "kinetic_energy": "O 39%, Te 30%"}, {"frequency_cm-1": 105, "symmetry": "Ag", "relative_intensity": null, "raman_active": true, "kinetic_energy": "Te 49%, Dy 30%, O 20%"}, {"frequency_cm-1": 116, "symmetry": "Ag", "relative_intensity": null, "raman_active": true, "kinetic_energy": "O 53%, Dy 27%, Te 17%"}, {"frequency_cm-1": 125, "symmetry": "Au", "relative_intensity": 6, "raman_active": false, "kinetic_energy": "O 33%, Dy 29%"}, {"frequency_cm-1": 132, "symmetry": "Ag", "relative_intensity": null, "raman_active": true, "kinetic_energy": "O 41%, Dy 26%, Te 25%"}, {"frequency_cm-1": 136, "symmetry": "Ag", "relative_intensity": null, "raman_active": true, "kinetic_energy": "O 59%, Dy 17%"}, {"frequency_cm-1": 138, "symmetry": "Au", "relative_intensity": 5, "raman_active": false, "kinetic_energy": "O 36%, Cu 28%, Dy 23%"}, {"frequency_cm-1": 151, "symmetry": "Ag", "relative_intensity": null, "raman_active": true, "kinetic_energy": "O 47%, Te 24%, Dy 16%"}, {"frequency_cm-1": 160, "symmetry": "Au", "relative_intensity": 11, "raman_active": false, "kinetic_energy": "O 56%, Dy 18%"}, {"frequency_cm-1": 165, "symmetry": "Au", "relative_intensity": 11, "raman_active": false, "kinetic_energy": "O 30%, Cu 23%, Te 20%"}, {"frequency_cm-1": 168, "symmetry": "Ag", "relative_intensity": null, "raman_active": true, "kinetic_energy": "Te 32%, Dy 32%, O 27%"}, {"frequency_cm-1": 173, "symmetry": "Ag", "relative_intensity": null, "raman_active": true, "kinetic_energy": "O 39%, Dy 29%, Te 24%"}, {"frequency_cm-1": 178, "symmetry": "Au", "relative_intensity": 5, "raman_active": false, "kinetic_energy": "O 54%, Cu 26%"}, {"frequency_cm-1": 184, "symmetry": "Au", "relative_intensity": 6, "raman_active": false, "kinetic_energy": "O 72%"}, {"frequency_cm-1": 190, "symmetry": "Au", "relative_intensity": 3, "raman_active": false, "kinetic_energy": "O 35%, Cu 30%, Te 18%"}, {"frequency_cm-1": 190, "symmetry": "Ag", "relative_intensity": null, "raman_active": true, "kinetic_energy": "O 85%"}, {"frequency_cm-1": 198, "symmetry": "Ag", "relative_intensity": null, "raman_active": true, "kinetic_energy": "O 56%, Dy 20%"}, {"frequency_cm-1": 208, "symmetry": "Au", "relative_intensity": 11, "raman_active": false, "kinetic_energy": "O 55%, Dy 20%"}, {"frequency_cm-1": 211, "symmetry": "Au", "relative_intensity": 10, "raman_active": false, "kinetic_energy": "O 65%, Te 19%"}, {"frequency_cm-1": 213, "symmetry": "Ag", "relative_intensity": null, "raman_active": true, "kinetic_energy": "O 78%"}, {"frequency_cm-1": 229, "symmetry": "Ag", "relative_intensity": null, "raman_active": true, "kinetic_energy": "O 90%"}, {"frequency_cm-1": 229, "symmetry": "Au", "relative_intensity": 6, "raman_active": false, "kinetic_energy": "O 73%", "motion": "turns SO₄ groups"}, {"frequency_cm-1": 253, "symmetry": "Au", "relative_intensity": 6, "raman_active": false, "kinetic_energy": "O 89%"}, {"frequency_cm-1": 270, "symmetry": "Ag", "relative_intensity": null, "raman_active": true, "kinetic_energy": "O 84%"}, {"frequency_cm-1": 285, "symmetry": "Au", "relative_intensity": 17, "raman_active": false, "kinetic_energy": "O 61%, Cu 32%"}, {"frequency_cm-1": 316, "symmetry": "Au", "relative_intensity": 20, "raman_active": false, "kinetic_energy": "O 69%, Cu 21%"}, {"frequency_cm-1": 329, "symmetry": "Ag", "relative_intensity": null, "raman_active": true, "kinetic_energy": "O 96%"}, {"frequency_cm-1": 370, "symmetry": "Ag", "relative_intensity": null, "raman_active": true, "kinetic_energy": "O 92%"}, {"frequency_cm-1": 396, "symmetry": "Au", "relative_intensity": 7, "raman_active": false, "kinetic_energy": "O 92%", "motion": "stretches Cu–O"}, {"frequency_cm-1": 398, "symmetry": "Au", "relative_intensity": 2, "raman_active": false, "kinetic_energy": "O 97%", "motion": "bends SO₄ groups"}, {"frequency_cm-1": 429, "symmetry": "Ag", "relative_intensity": null, "raman_active": true, "kinetic_energy": "O 99%", "motion": "bends SO₄ groups"}, {"frequency_cm-1": 433, "symmetry": "Ag", "relative_intensity": null, "raman_active": true, "kinetic_energy": "O 97%"}, {"frequency_cm-1": 440, "symmetry": "Au", "relative_intensity": 21, "raman_active": false, "kinetic_energy": "O 92%"}, {"frequency_cm-1": 460, "symmetry": "Ag", "relative_intensity": null, "raman_active": true, "kinetic_energy": "O 93%"}, {"frequency_cm-1": 492, "symmetry": "Au", "relative_intensity": 10, "raman_active": false, "kinetic_energy": "O 94%", "motion": "bends SO₄ groups"}, {"frequency_cm-1": 496, "symmetry": "Ag", "relative_intensity": null, "raman_active": true, "kinetic_energy": "O 99%", "motion": "bends SO₄ groups"}, {"frequency_cm-1": 496, "symmetry": "Au", "relative_intensity": 19, "raman_active": false, "kinetic_energy": "O 84%"}, {"frequency_cm-1": 577, "symmetry": "Au", "relative_intensity": 6, "raman_active": false, "kinetic_energy": "O 76%, S 24%", "motion": "bends SO₄ groups"}, {"frequency_cm-1": 592, "symmetry": "Ag", "relative_intensity": null, "raman_active": true, "kinetic_energy": "O 77%, S 23%", "motion": "bends SO₄ groups"}, {"frequency_cm-1": 598, "symmetry": "Au", "relative_intensity": 23, "raman_active": false, "kinetic_energy": "O 79%, S 19%", "motion": "bends SO₄ groups"}, {"frequency_cm-1": 598, "symmetry": "Ag", "relative_intensity": null, "raman_active": true, "kinetic_energy": "O 79%, S 21%", "motion": "bends SO₄ groups"}, {"frequency_cm-1": 611, "symmetry": "Au", "relative_intensity": 59, "raman_active": false, "kinetic_energy": "O 90%", "motion": "stretches Te–O"}, {"frequency_cm-1": 623, "symmetry": "Ag", "relative_intensity": null, "raman_active": true, "kinetic_energy": "O 93%", "motion": "stretches Te–O"}, {"frequency_cm-1": 658, "symmetry": "Au", "relative_intensity": 34, "raman_active": false, "kinetic_energy": "O 77%, S 21%", "motion": "bends SO₄ groups"}, {"frequency_cm-1": 660, "symmetry": "Ag", "relative_intensity": null, "raman_active": true, "kinetic_energy": "O 76%, S 24%", "motion": "bends SO₄ groups"}, {"frequency_cm-1": 689, "symmetry": "Au", "relative_intensity": 44, "raman_active": false, "kinetic_energy": "O 90%", "motion": "stretches Te–O"}, {"frequency_cm-1": 700, "symmetry": "Ag", "relative_intensity": null, "raman_active": true, "kinetic_energy": "O 92%", "motion": "stretches Te–O"}, {"frequency_cm-1": 749, "symmetry": "Au", "relative_intensity": 21, "raman_active": false, "kinetic_energy": "O 94%", "motion": "stretches Te–O"}, {"frequency_cm-1": 765, "symmetry": "Ag", "relative_intensity": null, "raman_active": true, "kinetic_energy": "O 94%", "motion": "stretches Te–O"}, {"frequency_cm-1": 990, "symmetry": "Au", "relative_intensity": 16, "raman_active": false, "kinetic_energy": "O 93%", "motion": "stretches S–O"}, {"frequency_cm-1": 1007, "symmetry": "Ag", "relative_intensity": null, "raman_active": true, "kinetic_energy": "O 98%", "motion": "stretches S–O symmetrically"}, {"frequency_cm-1": 1051, "symmetry": "Au", "relative_intensity": 56, "raman_active": false, "kinetic_energy": "O 64%, S 36%", "motion": "stretches S–O antisymmetrically"}, {"frequency_cm-1": 1080, "symmetry": "Ag", "relative_intensity": null, "raman_active": true, "kinetic_energy": "O 59%, S 41%", "motion": "stretches S–O antisymmetrically"}, {"frequency_cm-1": 1116, "symmetry": "Ag", "relative_intensity": null, "raman_active": true, "kinetic_energy": "O 57%, S 42%", "motion": "stretches S–O antisymmetrically"}, {"frequency_cm-1": 1123, "symmetry": "Au", "relative_intensity": 80, "raman_active": false, "kinetic_energy": "O 58%, S 42%", "motion": "stretches S–O antisymmetrically"}, {"frequency_cm-1": 1179, "symmetry": "Ag", "relative_intensity": null, "raman_active": true, "kinetic_energy": "O 56%, S 44%", "motion": "stretches S–O antisymmetrically"}, {"frequency_cm-1": 1188, "symmetry": "Au", "relative_intensity": 100, "raman_active": false, "kinetic_energy": "O 55%, S 44%", "motion": "stretches S–O antisymmetrically"}]}, "ground_state": {"method": "r²SCAN", "program": "our DFT code", "energy_above_hull_meV_per_atom": 0, "magnetic_order_without_4f_moments": "antiferromagnetic"}, "notes_on_the_results": {"notes": ["The second strongest line, at 1123 cm⁻¹, is 80% as strong as the strongest, so a small error could make them change places.", "The Born charges, as means over directions and each element's atoms, are 4.16 for Dy, 1.98 for Cu, 3.77 for Te, 3.81 for S and −1.82 for O. A line's dipole needn't follow from the mean Born charges, since their principal values run from 1.54 to 2.41 for Cu, from 2.58 to 4.48 for Te and from −3.37 to −0.90 for O.", "The remaining notes are on the crystal's structure and ground state.", "Without a U, the gap in r²SCAN of a compound with moments on an open d shell can be several times too narrow."]}, "run_times": {"this_property": ["Our DFT code, r²SCAN finite-difference Γ-point phonons with their ground state (42 atoms, 32 k-points, spin-polarised): 3.7 h on 16 vCPUs (AMD EPYC).", "Our DFT code, r²SCAN single point with Berry-phase polarisation, 64 runs (42 atoms, 48 k-points, spin-polarised): 47 s to 2.6 min each on 16 vCPUs, summing to 92 min.", "Our DFT code, HSE06 single point (42 atoms, 12 k-points, spin-polarised): 16 min on 16 vCPUs (AMD EPYC).", "Our DFT code, HSE06 DFPT permittivity and Born charges with their ground state (42 atoms, 12 k-points, spin-polarised): 40 min on 32 vCPUs (AMD EPYC).", "Together these used 110 vCPU-hours."]}}